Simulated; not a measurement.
{"formula": "GaS", "space_group": "P6_3/mmc", "property": "phonon-limited carrier mobility", "of": {"carriers": "electrons"}, "method": {"name": "Iterated Boltzmann equation with all phonons and electron–phonon matrix elements in PBEsol at the structure given, dipoles and quadrupoles included, on bands that our own script fitted to HSE06's, without spin–orbit coupling", "program": "ABINIT 10.8.3, and our DFT code for HSE06's bands", "known_error": "It leaves out defects, dopants and two-phonon scattering, and in our tests on ten mobilities it gave 0.7 to 3.2 times the measured value, and typically 1.7 times. None of those ten was across layers, where GaSe's electrons got 5 to 6.5 times their measured mobility."}, "notes": ["The conductivity mass is the harmonic mean over three axes.", "Values without an axis are means over directions.", "The phonon that bends the layers is hard to interpolate, and our own script may have corrected it, which moved that phonon by 15 to 27% in two tests.", "The acoustic phonons' share is that of the resistivity's mean over directions, on the coarser mesh of wavevectors.", "The remaining notes are on the crystal's structure and ground state.", "The gap in r²SCAN+rVV10 is typically 20 to 30% too narrow, by our tests."], "values": {"drift_mobility_300K_cm2_per_V_s": 42, "drift_mobility_by_axis_300K_cm2_per_V_s": {"a": 52, "c": 22}, "weighted_mobility_300K_cm2_per_V_s": 170, "diffusion_coefficient_300K_cm2_per_s": 1.1, "momentum_relaxation_time_300K_fs": 14, "acoustic_branches_share_of_resistance_to_nearest_5_percent": 10, "conductivity_mass_300K_in_electron_masses": 0.59, "conductivity_mass_by_axis_300K_in_electron_masses": {"a": 0.46, "c": 1.4}, "density_of_states_mass_of_all_valleys_300K_in_electron_masses": 2.6, "effective_density_of_states_300K_1e19_per_cm3": 10, "modelled_seebeck_coefficient_at_1e18_per_cm3_300K_microvolt_per_K": -550, "modelled_highest_power_factor_300K_microwatt_per_cm_K2": 16, "electronic_permittivity": 5.9, "static_permittivity": 8.2, "highest_phonon_energy_meV": 45}, "structure": {"cell": {"a": 3.581, "c": 15.507}, "sites": [["Ga", "4e", 0, 0, 0.1714], ["S", "4f", "1/3", "2/3", 0.1024]], "relaxed_in": "r²SCAN+rVV10", "starting_structure": "a calculated one from the Materials Project"}, "ground_state": {"method": "r²SCAN+rVV10", "program": "our DFT code", "energy_above_hull_meV_per_atom": 0, "magnetic_order": "none"}, "notes_on_the_results": {"notes": ["The electrons lie in three valleys at L. The band's next minimum is 0.29 eV further from the gap, in six valleys near k = (0.36, 0.28, 0) in the cell's reciprocal vectors. The band nearest the gap holds 78% of the electrons, and the next bands hold the rest. The valleys' places and number are PBEsol's.", "The permittivities are PBEsol's, with its gap widened by 0.85 eV, as much as HSE06 widens it between PBEsol's edges. 1/ε∞ − 1/ε₀, together with the polar phonons' energy, sets how strongly those of long wavelength scatter. At shorter wavelengths the scattering keeps more of PBEsol's own screening.", "The Seebeck coefficient and the power factor are from a model with these carriers alone, in which the conductivity is a power of the energy, fitted to the Boltzmann equation's solution. The power factor is the highest within the doping that the model covers, at about 9 × 10¹⁹ per cm³. The model leaves out scattering by dopants, screening by their carriers, and phonon drag. In our tests on 19 samples of seven crystals, within the doping that it covers, it gave 0.3 to 1.4 times the measured Seebeck coefficients, and typically 0.8 times. It gave 1.2 to 6 times four measured power factors. With a third as many wavevectors the power factor is 23% higher.", "With PBEsol's own bands (conductivity mass 0.52 mₑ) and electronic permittivity (6.6), the mobility would be about 1.4 times as high. With a third as many wavevectors for the carriers, the mobility is 6% higher. That is for the mean. The coarser mesh gives 55 in the basal plane and 23 along c."]}, "run_times": {"this_property": ["ABINIT, PBEsol search for band valleys with its ground state (8 atoms): 6.0 min on 32 vCPUs (AMD EPYC).", "ABINIT, PBEsol DFPT electron–phonon coupling with its ground state and iterative Boltzmann mobilities (8 atoms, 50-point q-mesh, k-meshes up to 58×58×6 near the band edge): 2.2 h on 60 vCPUs (AMD EPYC)."]}}